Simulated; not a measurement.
{"formula": "PbTcF6", "space_group": "C2/m", "property": "refractive index and optical absorption", "method": {"name": "r²SCAN by independent particles, moved to HSE06's gap, without excitons, local fields, phonons or spin–orbit coupling", "program": "dft", "known_error": "We have no test on magnets, and in our tests on 54 other crystals with direct gaps over 1.2 eV, it missed the refractive index measured below the gap by 3% on average."}, "notes": ["In a magnet one shift for all transitions is crude, and those within an ion's own shell, which colour many such crystals, are missing. With Pb, spin–orbit coupling could lower the edge by anything from almost nothing to about 1.2 eV, and no value from this spectrum is corrected for that. If p, d or f levels of Pb form a band edge, spin–orbit coupling mixes them, which can brighten a weak or forbidden transition, though not one that parity forbids.", "Spin–orbit coupling, which is left out, may change the gap and this spectrum.", "The onsets share the error of HSE06's gap. In our one test on a magnet of a 4d or 5d metal HSE06's gap was about 2 eV wider than the measured one, and in 44 magnetic insulators of 3d metals it missed by 0.7 eV on average.", "The remaining notes are on the crystal's structure and ground state.", "With spin–orbit coupling a gap in r²SCAN is usually too narrow, so it needn't be nearer the real one than the gap without.", "r²SCAN can choose the wrong magnetic order, or give one to a crystal that really has none."], "caution": "The crystal's structure or ground state is in some doubt; see the notes after the results.", "structure": {"cell": {"a": 9.702, "b": 6.224, "c": 5.819, "beta": 122.89}, "sites": [["Pb", "2a", 0, 0, 0], ["Tc", "2d", 0, 0.5, 0.5], ["F", "4i", 0.278, 0, 0.4206], ["F", "8j", 0.0644, 0.28, 0.7769]], "relaxed_in": "r²SCAN", "starting_structure": "a calculated one from the Alexandria database"}, "values": {"refractive_index_at_long_wavelengths": 1.6, "electronic_permittivity": 2.56, "refractive_index_at_589_nm": 1.62, "refractive_index_at_589_nm_by_polarisation": {"at 9° from a": 1.61, "along b": 1.63, "nearly perpendicular to the ab plane": 1.63}, "birefringence_at_long_wavelengths": 0.014, "birefringence_at_589_nm": 0.015, "abbe_number": 39, "onset_of_direct_absorption_at_1_per_μm_eV": 4.38, "onset_above_band_gap_eV": 0.03, "onset_of_direct_absorption_at_10_per_μm_eV": 6.13, "direct_absorption_at_589_nm_per_μm": 0, "efficiency_of_an_ideal_solar_cell_0.5_μm_thick_by_direct_absorption_percent": 0.0}, "ground_state": {"method": "r²SCAN", "program": "dft", "energy_above_hull_meV_per_atom": 0, "magnetic_order": "antiferromagnetic"}, "notes_on_the_results": {"notes": ["Every transition is moved up by 1.53 eV, which makes the least direct gap 4.38 eV, as in HSE06. The band gap in HSE06 is 4.35 eV, and without phonons nothing is absorbed between the two.", "The transition across r²SCAN's least direct gap is forbidden or nearly so: its Kane energy 2|p|²/m is under 0.01 eV. The first transition at that point whose mean Kane energy is 1 eV or more lies 2.66 eV higher.", "The polarisations' onsets lie close together: their spread, from where one reaches 1 per μm to where all do, is 0.02 eV.", "Up to 11 eV, the mean ε₂, smoothed by 0.1 eV, has 6 peaks, of which the lowest in energy and the most prominent are 0.17 at 5.6 eV, 4.5 at 7.8 eV, 3.3 at 9.1 eV and 4.3 at 10.0 eV.", "The remaining notes are on the crystal's structure and ground state.", "Without a U, the gap in r²SCAN of a compound with moments on an open d shell can be several times too narrow."]}, "run_times": {"this_property": ["HSE06 single point with band energies (16 atoms, 30 k-points, bands at 7 k-points, spin-polarised): 35 s on 16 vCPUs (AMD EPYC).", "r²SCAN single point with independent-particle optics (16 atoms, 147 k-points, 140 bands, k·p interpolation between the k-points, spin-polarised): 75 s on 16 vCPUs (AMD EPYC).", "r²SCAN single point with independent-particle optics (16 atoms, 147 k-points, 1 k-point for the optics, 39 empty bands, spin-polarised): 29 s on 16 vCPUs (AMD EPYC).", "Together these used 37 vCPU-minutes."]}}